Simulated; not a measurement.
{"material": "amorphous SiO₂/largely crystalline HfO₂ with an oxide layer of 75% In and 25% V", "family": "dipole layers between amorphous silica and largely crystalline hafnia", "design": {"dopant": "In", "codopant": "V", "share": 25}, "added_cations_1e14_per_cm2": {"In": 5.44, "V": 1.81}, "method": "Learned potentials made this structure. NEP89 quenched the two films, and PET-MAD relaxed them, and then, with every mass set to 25 u, melted the middle of the stack at 5000 K, held it at 3200 K for 4.5 ps, cooled it to 1400 K in 9 ps and then to 100 K, and relaxed it. r²SCAN at 500 eV (PAW, Γ point, dipole correction) then relaxed it for up to 12 steps, towards 0.12 eV/Å. Atoms tagged 0 stayed where the potentials put them, and those tagged 2 moved as one body. The undoped stacks' and crystalline oxides' values were calculated beforehand in the DFT code, with the same PAW files. A threshold shift is the vacuum step of a blank, which is the same stack with a layer of HfO₂, less this stack's.", "check_against_measurements": "This method missed its check: for six elements, differences between mean shifts were 0.32 V off, where 0.25 was allowed and predicting no change gives 0.44. That supports a large change's direction, and not its size. The other quantities are unchecked. No measured shift was compared for In. No measured shift was compared for V.", "limits": "There is no silicon channel, gate metal or fixed charge, and the layer was put at the interface by hand. The potentials have no explicit long-range electrostatics. PET-MAD's energies favour large dipoles more than r²SCAN's do, so it probably exaggerates differences between layers. The slab's free faces can set its gap. The melt's height is fixed by an assumed volume for each oxide, which the added thickness mostly repeats.", "note": "This is one small glass. Its step scatters from glass to glass by 0.6 to 1.2 V, depending on the layer, so only the mean of many is a prediction. A state's shares are as the DFT code divides it among the atoms, and another division would give other shares.", "zero_of_the_shifts": "The blank only adds HfO₂ to HfO₂, which should shift nothing, yet its vacuum step lies 0.26 ± 0.05 V from that of the stack with no layer, for an unknown cause. So the zero of these shifts is unsure by about that much, and those from the blank were mostly more negative than the measured ones. This layer's mean shift is negative from the blank and positive from the stack with no layer, so the calculation doesn't show which way it moves a threshold.", "threshold_shift_of_all_cells_V": {"mean": -0.093, "standard_error": 0.066, "cells": 123, "mean_from_the_stack_with_no_layer": 0.174}, "r2SCAN": {"vacuum_step_hafnia_less_silica_eV": -1.038, "slab_gap_eV": 2.14, "highest_filled_state_shares": {"O": 0.94, "Si": 0.0, "Hf": 0.0, "V": 0.0, "In": 0.05}, "lowest_empty_state_shares": {"O": 0.27, "Si": 0.0, "Hf": 0.03, "V": 0.69, "In": 0.02}, "threshold_shift_V": 0.062, "largest_force_left_eV_per_angstrom": 0.05, "dopants": {"In": {"effective_coordination_number": 4.37, "oxygen_bond_angstrom": 2.093, "share_of_its_oxygens_on_Si": 0.48, "share_of_its_oxygens_on_Hf": 0.33}, "V": {"effective_coordination_number": 3.96, "oxygen_bond_angstrom": 1.753, "share_of_its_oxygens_on_Si": 0.0, "share_of_its_oxygens_on_Hf": 0.6}}, "Si_O_Si_bridges": 44, "oxygens_on_one_Si": 8, "O_O_bonds": 0}, "structure_from_the_learned_potentials": {"cell_angstrom": [10.5, 10.5, 29.0], "elements": "O O O O O O Si O Si Si Si O O O O O Si Si Si O O O O O O Si Si Si O O O Si O O O O Si O O O O Si O O O O Si Si O O Si Si O O Si O O O O O Si Si Si Si O O O Si O O O Si O O Hf O O Hf O Hf O O O Hf O Hf O O O O Hf O Hf Hf Hf Hf O O O O O O Hf O O O Hf O Hf O O O O Hf O O Hf Hf O O O Hf O O Hf O Hf O O O Hf Hf O O O Hf Hf O O O O Hf O O O V In O V O In O In O O O In In O O O O O In O O", "tags": "1011100110110100010100100110001000010111100100001000111100111110010101012111221222212211122121112112112221111211222212122112211221112212211122211111111111111111111111", "positions_angstrom": [[8.21, 2.724, 9.568], [5.072, 6.774, 6.354], [5.284, 6.188, 9.948], [7.506, 4.525, 11.286], [10.214, 8.784, 11.708], [7.881, 7.636, 6.016], [1.552, 8.604, 6.359], [6.106, 8.393, 10.762], [4.55, 4.848, 9.383], [4.148, 9.952, 6.191], [7.093, 0.642, 11.394], [2.918, 6.217, 13.384], [2.979, 3.093, 6.261], [3.437, 4.037, 10.214], [3.766, 5.393, 8.083], [9.77, 1.144, 8.448], [4.413, 2.364, 6.492], [5.935, 8.729, 12.322], [8.202, 1.289, 8.852], [5.851, 3.844, 9.302], [1.189, 4.68, 7.843], [5.832, 3.13, 6.184], [0.458, 0.794, 12.742], [2.469, 7.542, 7.223], [9.342, 5.638, 5.295], [0.94, 8.358, 10.658], [0.477, 2.421, 12.605], [9.357, 4.074, 5.742], [6.7, 7.83, 8.208], [0.802, 9.751, 7.222], [0.859, 6.97, 9.746], [0.252, 5.694, 8.704], [4.373, 0.968, 5.644], [9.897, 6.681, 7.703], [2.63, 5.498, 5.76], [7.969, 6.724, 10.108], [3.447, 0.871, 8.645], [6.569, 2.199, 11.456], [0.907, 9.719, 9.72], [3.9, 2.838, 12.437], [9.192, 5.957, 12.433], [7.42, 2.819, 6.464], [1.883, 1.278, 8.462], [2.236, 8.209, 11.67], [0.444, 3.66, 5.654], [4.423, 2.023, 8.081], [1.805, 4.212, 6.386], [0.62, 0.262, 8.462], [5.973, 10.348, 12.239], [3.784, 10.035, 7.784], [9.432, 7.019, 6.163], [6.34, 7.835, 6.63], [1.485, 2.688, 11.334], [9.833, 4.964, 9.851], [6.5, 7.25, 9.715], [9.462, 9.534, 14.075], [8.34, 2.939, 5.056], [7.462, 1.465, 7.397], [4.6, 8.126, 13.039], [3.587, 1.247, 10.268], [3.104, 2.641, 11.062], [8.776, 5.596, 10.936], [2.928, 7.812, 13.119], [3.541, 6.37, 6.809], [8.438, 3.956, 7.14], [7.337, 0.288, 9.784], [2.795, 9.296, 5.486], [6.956, 3.321, 10.339], [5.598, 9.187, 6.066], [8.542, 0.394, 12.002], [0.24, 7.899, 5.62], [9.829, 10.128, 12.658], [7.876, 3.033, 21.926], [3.613, 9.878, 18.065], [2.679, 6.634, 19.827], [5.709, 1.127, 16.75], [7.876, 10.034, 21.926], [4.037, 1.279, 22.423], [0.594, 1.244, 16.688], [1.372, 6.528, 23.518], [7.92, 1.281, 23.883], [10.404, 6.53, 22.124], [10.403, 3.03, 22.126], [7.998, 3.007, 19.804], [2.667, 4.779, 23.894], [1.372, 3.028, 23.519], [1.209, 3.114, 13.945], [1.427, 8.083, 19.572], [6.241, 2.483, 14.345], [7.919, 4.781, 23.881], [6.627, 3.028, 23.513], [7.872, 6.771, 15.413], [9.29, 4.779, 22.41], [2.648, 3.165, 19.827], [7.967, 6.542, 19.622], [5.098, 4.917, 18.37], [0.226, 1.279, 23.939], [1.516, 5.001, 19.548], [7.428, 8.166, 18.386], [5.48, 1.278, 23.944], [9.144, 5.874, 17.881], [5.916, 6.137, 16.835], [1.373, 10.028, 23.519], [0.226, 4.78, 23.94], [2.626, 6.532, 21.937], [3.919, 3.075, 18.254], [7.719, 5.114, 16.654], [6.264, 2.171, 19.568], [0.036, 4.423, 18.333], [10.402, 10.028, 22.127], [9.157, 4.761, 20.271], [6.006, 9.978, 19.264], [5.15, 10.029, 22.131], [6.626, 6.528, 23.512], [2.667, 1.282, 23.895], [5.479, 8.278, 23.944], [4.965, 1.114, 18.599], [9.29, 1.279, 22.411], [3.505, 1.239, 20.18], [2.625, 3.033, 21.936], [7.877, 6.533, 21.926], [5.366, 8.14, 18.344], [0.957, 4.187, 16.582], [2.667, 8.281, 23.892], [4.039, 8.278, 22.421], [3.946, 8.313, 20.265], [8.027, 9.864, 19.596], [5.48, 4.778, 23.944], [7.919, 8.28, 23.88], [8.682, 4.169, 15.172], [2.436, 9.764, 19.775], [6.024, 7.106, 14.906], [0.225, 8.278, 23.941], [5.151, 3.029, 22.131], [9.157, 2.907, 18.105], [6.627, 10.028, 23.513], [9.29, 8.279, 22.41], [8.922, 0.169, 17.97], [5.941, 6.582, 19.558], [8.98, 8.243, 20.33], [5.151, 6.528, 22.129], [4.037, 4.778, 22.422], [2.625, 10.035, 21.936], [3.974, 4.766, 20.261], [0.346, 6.722, 14.739], [10.306, 1.193, 18.156], [2.059, 2.563, 15.818], [0.933, 2.634, 19.006], [5.288, 2.489, 15.708], [0.791, 0.166, 19.131], [0.17, 4.792, 14.644], [3.8, 6.553, 18.174], [7.679, 3.855, 13.386], [5.974, 5.312, 13.884], [3.873, 3.675, 15.398], [8.932, 1.234, 20.288], [3.525, 9.715, 15.818], [9.223, 7.543, 13.886], [7.023, 8.103, 13.345], [6.115, 3.676, 16.706], [5.151, 8.485, 16.201], [2.496, 8.765, 14.344], [7.093, 4.641, 18.772], [4.049, 4.542, 13.501], [9.529, 3.116, 12.585], [3.563, 1.224, 15.556]]}, "structure_after_r2SCAN": {"cell_angstrom": [10.5, 10.5, 29.0], "elements": "O O O O O O Si O Si Si Si O O O O O Si Si Si O O O O O O Si Si Si O O O Si O O O O Si O O O O Si O O O O Si Si O O Si Si O O Si O O O O O Si Si Si Si O O O Si O O O Si O O Hf O O Hf O Hf O O O Hf O Hf O O O O Hf O Hf Hf Hf Hf O O O O O O Hf O O O Hf O Hf O O O O Hf O O Hf Hf O O O Hf O O Hf O Hf O O O Hf Hf O O O Hf Hf O O O O Hf O O O V In O V O In O In O O O In In O O O O O In O O", "tags": "1011100110110100010100100110001000010111100100001000111100111110010101012111221222212211122121112112112221111211222212122112211221112212211122211111111111111111111111", "positions_angstrom": [[8.235, 2.734, 9.529], [5.072, 6.774, 6.354], [5.316, 6.166, 9.938], [7.553, 4.52, 11.257], [10.258, 8.691, 11.67], [7.881, 7.636, 6.016], [1.552, 8.604, 6.359], [6.099, 8.422, 10.693], [4.572, 4.836, 9.37], [4.148, 9.952, 6.191], [7.122, 0.6, 11.395], [2.991, 6.06, 13.119], [2.979, 3.093, 6.261], [3.489, 3.984, 10.194], [3.766, 5.393, 8.083], [9.77, 1.144, 8.448], [4.413, 2.364, 6.492], [5.987, 8.679, 12.273], [8.202, 1.289, 8.852], [5.878, 3.83, 9.276], [1.189, 4.68, 7.843], [5.832, 3.13, 6.184], [0.527, 0.671, 12.587], [2.469, 7.542, 7.223], [9.342, 5.638, 5.295], [0.978, 8.322, 10.603], [0.518, 2.292, 12.416], [9.357, 4.074, 5.742], [6.7, 7.83, 8.208], [0.802, 9.751, 7.222], [0.882, 6.941, 9.7], [0.252, 5.694, 8.704], [4.373, 0.968, 5.644], [9.897, 6.681, 7.703], [2.63, 5.498, 5.76], [7.988, 6.737, 10.137], [3.447, 0.871, 8.645], [6.657, 2.192, 11.448], [0.904, 9.702, 9.702], [3.921, 2.686, 12.375], [9.375, 5.916, 12.363], [7.42, 2.819, 6.464], [1.883, 1.278, 8.462], [2.313, 8.148, 11.541], [0.444, 3.66, 5.654], [4.423, 2.023, 8.081], [1.805, 4.212, 6.386], [0.62, 0.262, 8.462], [6.015, 10.304, 12.252], [3.784, 10.035, 7.784], [9.432, 7.019, 6.163], [6.34, 7.835, 6.63], [1.517, 2.584, 11.154], [9.824, 4.942, 9.803], [6.522, 7.241, 9.708], [9.547, 9.457, 14.04], [8.34, 2.939, 5.056], [7.462, 1.465, 7.397], [4.665, 8.01, 12.942], [3.64, 1.161, 10.247], [3.14, 2.562, 10.997], [8.818, 5.586, 10.921], [2.998, 7.667, 12.965], [3.541, 6.37, 6.809], [8.438, 3.956, 7.14], [7.335, 0.293, 9.778], [2.795, 9.296, 5.486], [6.995, 3.33, 10.307], [5.598, 9.187, 6.066], [8.571, 0.301, 11.98], [0.24, 7.899, 5.62], [9.874, 10.035, 12.606], [8.11, 2.522, 21.587], [3.784, 9.459, 17.783], [2.856, 6.15, 19.504], [5.834, 0.741, 16.428], [8.109, 9.523, 21.588], [4.271, 0.768, 22.084], [0.744, 0.846, 16.318], [1.606, 6.017, 23.179], [8.153, 0.77, 23.544], [10.638, 6.019, 21.786], [10.637, 2.519, 21.788], [8.189, 2.506, 19.474], [2.9, 4.268, 23.556], [1.606, 2.517, 23.18], [1.274, 2.971, 13.732], [1.62, 7.607, 19.266], [6.304, 2.138, 14.11], [8.153, 4.269, 23.542], [6.86, 2.516, 23.174], [8.04, 6.491, 15.182], [9.523, 4.268, 22.072], [2.854, 2.672, 19.496], [8.151, 6.062, 19.347], [5.284, 4.453, 18.062], [0.46, 0.767, 23.6], [1.71, 4.505, 19.301], [7.616, 7.666, 18.103], [5.714, 0.766, 23.605], [9.348, 5.45, 17.618], [6.093, 5.818, 16.599], [1.606, 9.516, 23.18], [0.459, 4.269, 23.602], [2.86, 6.021, 21.598], [4.107, 2.586, 17.924], [7.885, 4.812, 16.403], [6.439, 1.73, 19.258], [0.203, 3.964, 18.108], [10.636, 9.517, 21.789], [9.374, 4.248, 19.946], [6.24, 9.523, 18.913], [5.384, 9.517, 21.792], [6.86, 6.016, 23.173], [2.901, 0.771, 23.557], [5.713, 7.766, 23.605], [5.162, 0.637, 18.306], [9.523, 0.768, 22.072], [3.723, 0.754, 19.873], [2.858, 2.522, 21.597], [8.111, 6.021, 21.587], [5.545, 7.653, 18.06], [1.074, 3.888, 16.328], [2.901, 7.77, 23.554], [4.273, 7.767, 22.083], [4.157, 7.825, 19.917], [8.257, 9.358, 19.254], [5.713, 4.267, 23.605], [8.152, 7.769, 23.542], [8.822, 3.861, 14.937], [2.606, 9.29, 19.463], [6.188, 6.838, 14.684], [0.459, 7.766, 23.602], [5.384, 2.517, 21.792], [9.364, 2.401, 17.804], [6.86, 9.516, 23.174], [9.524, 7.767, 22.072], [9.137, -0.34, 17.617], [6.128, 6.095, 19.275], [9.22, 7.747, 19.996], [5.385, 6.016, 21.791], [4.271, 4.267, 22.084], [2.858, 9.523, 21.598], [4.192, 4.265, 19.928], [0.519, 6.566, 14.676], [10.489, 0.728, 17.795], [2.158, 2.272, 15.547], [1.156, 2.168, 18.643], [5.368, 2.148, 15.475], [1.02, -0.286, 18.757], [0.27, 4.652, 14.461], [3.968, 6.058, 17.861], [7.715, 3.515, 13.238], [6.059, 5.061, 13.694], [3.971, 3.41, 15.248], [9.139, 0.732, 19.941], [3.671, 9.436, 15.61], [9.419, 7.456, 13.849], [7.114, 7.988, 13.205], [6.274, 3.338, 16.413], [5.263, 8.138, 15.962], [2.516, 8.565, 14.203], [7.302, 4.183, 18.464], [4.085, 4.39, 13.422], [9.567, 2.96, 12.349], [3.685, 0.946, 15.276]]}, "run_times": ["melt and quench of 2 cells with the learned potential PET-MAD, 64 runs (166 atoms): 2,128 to 5,548 s each on 4 vCPUs (AMD EPYC, Intel Xeon).", "r²SCAN relaxation, 127 runs (166 atoms): 118 to 1,987 s each on 16 vCPUs (AMD EPYC, Intel Xeon).", "HSE06 single point, 4 runs (166 atoms): 522 to 996 s each on 16 vCPUs (AMD EPYC, Intel Xeon)."]}